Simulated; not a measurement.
{"formula": "CdZnGe2P4", "space_group": "I-4", "property": "point defect", "of": {"defect": "Zn vacancy"}, "method": {"name": "r²SCAN supercell at one k-point, searched from several starting structures in PBEsol, corrected for its size, and set against HSE06's band edges", "program": "VASP 6.6.1, with our DFT code for the band edges and the permittivity, and pydefect 0.10.1 for the correction", "known_error": "This sort of defect wasn't checked systematically, but donors' levels deeper than 0.1 eV were 0.4 eV from measured ones on average, and anion vacancies' 0.6 eV; formation energies were 0.5 eV off for Schottky and Frenkel pairs, nearly all in halides, and a like calculation of neutral oxygen vacancies was 0.8 eV off."}, "notes": ["Charges from +4 to −2 were calculated, in a supercell of 48 atoms whose images lie 10.4 Å apart. There, at one mean-value k-point, away from Γ, VASP relaxed 36 defect structures with PBEsol, and then, with r²SCAN, the best at each charge that the defect held. A relaxation stops, often at its first step in the second functional, once it is predicted to gain under 4 meV more in the first or 8 meV in the second, and that gain is counted. One that runs out of steps may have up to 50 meV left. The size correction (after Kumagai and Oba) uses a static permittivity of 12.8 to 12.9 by axis.", "The remaining notes are on the crystal's structure and ground state.", "The gap in r²SCAN is typically 20 to 30% too narrow, by our tests."], "caution": "Some of these results are doubtful; see the notes after them.", "structure": {"cell": {"a": 5.594, "c": 10.817}, "sites": [["Cd", "2a", 0, 0, 0], ["Zn", "2c", 0, 0.5, 0.25], ["Ge", "2b", 0, 0, 0.5], ["Ge", "2d", 0, 0.5, 0.75], ["P", "8g", 0.2311, 0.2379, 0.6302]], "relaxed_in": "r²SCAN", "starting_structure": "a calculated one from the Open Quantum Materials Database"}, "values": {"host_band_gap_eV": 1.84, "stable_charges": [2, 1, 0, -2], "further_charges_may_be_stable": true, "transition_levels": [{"charges": "+2/+1", "above_valence_band_eV": 0.27, "below_conduction_band_eV": 1.58}, {"charges": "+1/0", "above_valence_band_eV": 0.45, "below_conduction_band_eV": 1.4}, {"charges": "0/-2", "above_valence_band_eV": 0.49, "below_conduction_band_eV": 1.35}], "formation_energy_with_fermi_level_at_valence_band_top_eV": {"+4": 2.05, "+3": 2.01, "+2": 1.46, "+1": 1.73, "0": 2.18, "-2": 3.17}, "formation_energy_with_fermi_level_in_mid_gap_eV": 1.32, "growth_for_these_energies": {"favours_the_defect": "most", "chemical_potentials_from_elements_at_0_K_eV": {"Zn": -1.09}, "in_equilibrium_with": ["the phases into which the crystal would decompose, in its place", "solid CdGeP₂ from the Materials Project", "solid ZnGeP₂ from the Materials Project", "solid CdP₄ from the Materials Project", "solid GeP from the Materials Project"]}, "opposite_growth": {"chemical_potentials_from_elements_at_0_K_eV": {"Zn": -0.51}, "in_equilibrium_with": ["the phases into which the crystal would decompose, in its place", "elemental Ge", "solid CdGeP₂ from the Materials Project", "solid ZnGeP₂ from the Materials Project", "solid Cd₃P₂ from the Materials Project"], "adds_to_formation_energy_eV": 0.57}, "unpaired_electrons": {"+2": 0, "+1": 1, "0": 0, "-2": 0}, "capture_of_a_carrier": {"charge_before": 1, "captures": "electron", "zero_phonon_line_eV": 1.39, "relaxation_energy_eV": 0.18, "mean_phonon_energy_meV": 28, "huang_rhys_factor": 6.6, "classical_barrier_to_nonradiative_capture_eV": 1.99, "emission_peak_if_radiative_eV": 1.21, "emission_width_at_300_K_eV": 0.24}}, "ground_state": {"method": "r²SCAN", "program": "our DFT code", "energy_above_hull_meV_per_atom": 12, "magnetic_order": "none"}, "notes_on_the_results": {"notes": ["Aligned by the mean electrostatic potential, HSE06's valence-band top lies 0.27 eV below r²SCAN's, and its conduction-band bottom 0.19 eV above r²SCAN's, whose gap is 1.38 eV with the supercell's settings. Unless it is said below, a deep level stays put while those edges move, so its depth changes by that edge's shift.", "The level (0/−2) takes more than one electron at once (negative U), and there the charge −1 lies 0.37 eV higher by a hydrogen-like estimate.", "At a charge of −2, its 4 nearest P (at first 2.39 Å away) move about 0.15 Å inwards. At a charge of 0, one P atom nearby moves 2.4 Å, into the empty site, and then has 3 P at 2.24 to 2.31 Å. At a charge of +1, with one unpaired electron and 51% of the atoms' spin on two Ge and one P, one P atom nearby moves 2.5 Å, into the empty site, and then has 3 P at 2.25 to 2.32 Å. At a charge of +2, one P atom nearby moves 2.4 Å, into the empty site, and then has 3 P at 2.23 to 2.31 Å.", "At a charge of +4 it or the atoms near it can rearrange, but the best such structure that was found misses being stable by 0.58 eV where it comes nearest: one P atom nearby moves 2.4 Å, into the empty site, and then has 3 P at 2.24 to 2.31 Å.", "These energies put the crystal 12 meV per atom above its competing phases of other formulas, which is within the functional's error, so it is taken as level with them, which narrows the chemical potentials' range or fixes them.", "At a charge of +1 the defect can capture an electron from the conduction-band bottom, which frees 1.39 eV. The atoms then move, by 2.1 amu^½ Å in mass-weighted distance, and give 0.18 eV to phonons, so the emission peaks at 1.21 eV. Of that relaxation, 0.02 eV is the correction for the cell's size, mostly for the ions' polarisation beyond it. The motion and its forces are only those within the cell. By the forces that set off that motion, the phonons' mean energy is 28 meV, and so the Huang–Rhys factor is 6.6. That makes the band 0.17 eV wide at half its height in the cold, and 0.24 eV at 300 K. The two states' parabolas cross 2.0 eV up, which is the classical barrier to capture without light. Any error in HSE06's gap passes into these energies. Stiff modes rule the phonons' mean energy, so the Huang–Rhys factor is a lower bound. In our tests in GaN, this method's emission peaks were 0.15 to 0.9 eV too low.", "At a charge of 0 or above, the vacancy's holes can bond the anions around it in many ways. So further starting structures brought those anions together, or moved one towards the empty site. The most promising new structures, if any, were also relaxed in r²SCAN, and count where it finds them clearly lower. A still lower one isn't ruled out. That near the valence-band top, and at so high a charge, (+2/+1) may not lie in the gap at all, given the error of the correction for the cell's size.", "With the Fermi level at the valence-band top, Ge on Zn's site and a distant vacancy of Ge together cost 1.0 eV less, so there this vacancy may turn into such a pair.", "With the Fermi level less than 0.26 eV below the conduction-band bottom its energy is below zero, so it would form until it had pushed the Fermi level back.", "At a charge of +3, where it isn't stable, the last carriers may be the band's own, which only so small a cell holds near the defect. The level (+2/+1) lies inside r²SCAN's own valence band, and would leave the gap if it moved with that edge to HSE06's. The charge +1 is stable by only 0.09 eV, which is within this method's error, so it may not be stable at all. At a charge of 0, +1 and +2 it has in effect become P on Zn's site beside a vacancy of P. No barrier to that change was calculated, so a plain vacancy may persist, with other levels. Only the nearest neighbours are listed, so longer bonds may be left out."]}, "run_times": {"this_property": ["Our DFT code, r²SCAN single point (8 atoms, 4×4×4 k-mesh): 5 s on 4 vCPUs (Intel Xeon 6975P-C).", "Our DFT code, HSE06 single point with band energies (8 atoms, 5×5×5 k-mesh, bands at 2 k-points): 71 s on 16 vCPUs (AMD EPYC).", "Our DFT code, r²SCAN single point with band energies (8 atoms, 128 k-points, bands at 4 k-points): 6 s on 4 vCPUs (AMD EPYC).", "Our DFT code, r²SCAN DFPT Γ-point phonons, permittivity and Born charges with their ground state (8 atoms, 128 k-points, 9×9×9 k-mesh for the density and further k-points of its own for the field's response): 1.7 min on 16 vCPUs (AMD EPYC).", "pydefect, finite-size charge corrections, 35 runs: 2 to 4 s each on 4 vCPUs (AMD EPYC), summing to 1.9 min.", "Its runs, timed or not, include those on the perfect crystal, and any on an element, but not those behind its hull of competing phases."]}}